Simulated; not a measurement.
{"material": "perovskite SrTiO₃, as a (111) film at +2% biaxial strain", "wanted": "its permittivity, soft modes and gap, as a capacitor's dielectric", "series": ["perovskite SrTiO₃, as a (hkl) film at +2% biaxial strain: the film's plane changes", "perovskite SrTiO₃, as a (111) film under biaxial strain: the strain changes", "perovskite ATiO₃, as a (111) film at +2% biaxial strain: A changes", "perovskite SrMO₃, as a (111) film at +2% biaxial strain: M changes"], "method": "Plane-wave PAW DFT in VASP 6.6.1 (a patched build, r10), at 0 K and without spin, in a neutral periodic cell, Sr₄Ti₄O₁₂. It has a cutoff of 600 eV, mostly the GW potentials, a correction for Pulay stress, and 16 k-points, moved a quarter of a step off Γ. The learned potential PET-MAD searched for distortions from 33 shaken starts, and PBEsol relaxed its lowest minimum. Each functional relaxed the atoms and the lattice itself, and went on downhill wherever a vibration at Γ was unstable, alone or with a strain, whose stiffness was taken from the learned potential. So only distortions with this cell's period were tried. PBEsol then relaxed the cell again from the forms into which a field of 1 MV/cm, in any functional, had switched it while storing under a quarter of its work. The forms that the field gave in r²SCAN+rVV10 and the LDA were also relaxed in their own functional. None ended in another form of this phase that was clearly lower. The film is a bulk cell with no surfaces, which can stretch and shear out of its plane. Its strain is counted from the stress-free cell's lattice in the same functional, made cubic at its own volume, and is positive in tension. Force constants are by central differences: along all 57 directions in PBEsol, and along the soft and polar ones (10 in r²SCAN+rVV10 and 12 in the LDA) in the others, with PBEsol's between the rest. Optical permittivities and Born charges are by perturbation theory, which VASP doesn't have for meta-GGAs. So each permittivity that is labelled r²SCAN+rVV10 has that functional's structure and forces, but PBEsol's optical part and Born charges on that structure. For fields of 1 MV/cm, the atoms are relaxed at fixed strain under the field's forces on their zero-field Born charges, with the symmetry that the field leaves. Gaps are on a finer mesh through Γ. A hybrid's is for the r²SCAN+rVV10 structure, as PBEsol's gap there plus the hybrid's change from it on a coarse mesh. The dielectric-dependent hybrid is PBE0 with its share of exact exchange set to 1 over PBEsol's mean optical permittivity there.", "definitions": "Permittivities are relative and at fixed strain, for one domain with classical ions at 0 K, and have no part from moving walls, hopping defects or carriers. a, b and c are the conventional axes of the ideal perovskite structure, as this cell deforms them. Where it shears them, values along a, b and c are along the three perpendicular directions that lie nearest to them. A mean is a third of the trace. A numerical range is for every force constant being 0.1 eV/Å² stiffer or softer, and a permittivity is given as over a value where a direction that carries a dipole is too flat to resolve. The permittivity between two fields is the change in electric displacement over the change in field, each applied to the relaxed cell. An axis's soft mode is the lowest transverse vibration that gives at least a tenth of the ions' permittivity along it, or else the one that gives most. Where several give about a tenth, a slight change in the forces can change which that is. Even with no strain, a film's plane can split equal vibrations, and so their share. A negative frequency is an imaginary one. A polar distortion is one that allows a polarisation which the ions on their ideal sites wouldn't, and may be only a dopant's off-centring. Shifts are from the nearest ideal sites, less the anions' mean shift. Their polarisation has no part from the electrons, and includes that of the atoms that move around a dopant or vacancy, which isn't ferroelectricity. Space groups hold within 0.012 Å, and coordinations are Hoppe's effective ones. A cell's framework is the bonds of the cations on Ti's sites, up to 1.3 times each one's mean length. The cell counts as its phase while it keeps most of the ideal framework's bonds, gains few others, and keeps roughly its shape, so it may be tilted, distorted, or rebuilt around a dopant.", "known_errors": ["Against measurements, where the first method is judged by marks that were set beforehand. In these checks alone, a cell with any polar distortion counts as having a 1/ε of 0, since none of the measured crystals is ferroelectric.", "1/ε of titanates and KTaO₃ at room temperature, in r²SCAN+rVV10, PBEsol and the LDA: 5 values are off by a mean 46%, 61% and 32%, or with signs −43%, −61% and −12% (mark 20%). That misses. Scored again afterwards, with each polar cell's own permittivity: 5 values are off by a mean 36%, 42% and 32%, or with signs −33%, −41% and −12%.", "1/ε of rutile, titanates and BaZrO₃ under 50 K, in r²SCAN+rVV10, PBEsol and the LDA: 6 values are off by a mean 32%, 49% and 31%, or with signs −27%, −49% and −2.7% (mark 20%). That misses.", "1/ε between undoped oxides or their axes, in r²SCAN+rVV10, PBEsol and the LDA: 20 changes are off by 23%, 24% and 26% of their mean size (mark 50%); the sign is right in 20, 20 and 20 of 20 (mark 80%). That passes. Scored again afterwards, with each polar cell's own permittivity: 20 changes are off by 24%, 26% and 26% of their mean size; the sign is right in 20, 19 and 20 of 20.", "Whether a crystal, alloy or strained film is ferroelectric when cold, in r²SCAN+rVV10, PBEsol and the LDA: it's right in 17, 15 and 17 of 19 (mark 80%). That passes.", "Anatase's soft mode under strain, with no measurement on strained rutile, in r²SCAN+rVV10, PBEsol and the LDA: 3 changes are off by 113%, 121% and 62% of their mean size (mark 50%); the sign is right in 3, 3 and 3 of 3 (mark 100%). That misses.", "SrTiO₃'s permittivity between ±1 MV/cm at room temperature, from a fit that is probably extrapolated, and which of two directions in rutile a field lowers more, in r²SCAN+rVV10, PBEsol and the LDA: 1 value is off by 39%, 54% and 17%, or with signs 39%, 54% and 17% (mark 30%); the sign is right in 1, 1 and 1 of 1 (mark 100%). That misses.", "Undoped oxides' soft modes at room temperature, in r²SCAN+rVV10, PBEsol and the LDA: 11 values are off by a mean 17%, 27% and 15%, or with signs −14%, −27% and −9% (mark 15%). That misses.", "Lattice constants from rutile to RuO₂, IrO₂ and SnO₂, in r²SCAN+rVV10, PBEsol and the LDA: 6 changes are off by 10%, 17% and 16% of their mean size (mark 20%); the sign is right in 6, 6 and 6 of 6 (mark 100%). That passes.", "Undoped oxides' lattice constants at room temperature, in r²SCAN+rVV10, PBEsol and the LDA: 12 values are off by a mean 0.2%, 0.3% and 1.2%, or with signs −0.2%, −0.3% and −1.2% (mark 0.5%). That passes.", "Undoped oxides' optical permittivity, which for the first method is PBEsol's on its structure, in r²SCAN+rVV10, PBEsol and the LDA: 7 values are off by a mean 15%, 16% and 15%, or with signs 15%, 16% and 15% (mark 10%). That misses.", "Undoped oxides' gaps, mostly optical ones, in HSE06, the dielectric-dependent hybrid, r²SCAN+rVV10, PBEsol and the LDA: 18 values are off by a mean 8%, 6%, 29%, 42% and 40%, or with signs −2.6%, 3.0%, −29%, −42% and −40% (mark 10%); 11 changes are off by 38%, 20%, 38%, 48% and 43% of their mean size (mark 50%); the sign is right in 10, 11, 10, 9 and 10 of 11 (mark 80%). That passes.", "Undoped SrTiO₃ is slightly ferroelectric here in r²SCAN+rVV10 and PBEsol, but not in the LDA, so a change that undoes this can raise its permittivity. The real crystal isn't polar even when cold, because of its ions' quantum motion, which is left out here.", "A ferroelectric cell's permittivity is that of one frozen domain. So a dopant or strain that makes it more polar can lower it here, and yet raise it at room temperature, by bringing the Curie point nearer. No such permittivity has a check against measurements.", "A finer k-mesh moved a soft mode's force constant by up to 0.1 eV/Å² in rutile, anatase and SrTiO₃, which is about 3% of a permittivity of 100, and 30% of one of 1,000. Equivalent axes can differ by as much. Four cases were repeated whole on finer meshes, which moved their gaps by under 1%.", "In the first 63 repeats in Quantum ESPRESSO, with other potentials, PBEsol's 1/ε differed by a median 3%. Soft crystals differed more: KTaO₃'s permittivity was about 330 here and 2,500 there, and BaO's 109 and 75.", "The learned potential slightly favours polar forms. Of the first 135 cells that were searched again from another seed, two ended lower, by 1 and 4 meV per formula unit. "], "doubts": ["Some of these results are doubtful; see the notes after them."], "static_permittivity_normal_to_the_film": {"r²SCAN+rVV10": 97.9, "PBEsol": 90.4, "LDA": 219}, "static_permittivity_along_a_b_c": {"r²SCAN+rVV10": [85.7, 161, 161], "PBEsol": [90.8, 155, 155], "LDA": [176, 510, 318]}, "mean_static_permittivity": {"r²SCAN+rVV10": 136, "PBEsol": 134, "LDA": 336}, "principal_static_permittivities": {"r²SCAN+rVV10": [67.7, 99.6, 241], "PBEsol": [74.6, 94.9, 231], "LDA": [130, 209, 670]}, "optical_permittivity_along_a_b_c": {"PBEsol on the r²SCAN+rVV10 structure": [5.88, 5.99, 5.99], "PBEsol": [5.82, 5.94, 5.94], "LDA": [6.12, 6.23, 6.19]}, "normal to the film": {"static_permittivity's_numerical_range": {"r²SCAN+rVV10": [93.3, 108], "PBEsol": [86.5, 97.4], "LDA": [192, "no upper bound"]}, "permittivity_between_fields_of_±1_MV_per_cm": {"r²SCAN+rVV10": 187, "PBEsol": 298, "LDA": 328}, "polarisation_gained_in_each_field_uC_per_cm2": {"r²SCAN+rVV10": [9.95, 23.06], "PBEsol": [28.26, 24.4], "LDA": [23.78, 34.09]}, "energy_stored_in_each_field_J_per_cm3": {"r²SCAN+rVV10": [5.38, 4.25], "PBEsol": [14.5, 4.72], "LDA": [7.03, 7.0]}}, "soft_mode_along_a_b_c_per_cm": {"r²SCAN+rVV10": [48, 49, 49], "PBEsol": [36, 43, 43], "LDA": [52, 40, 40]}, "its_share_of_the_ions'_permittivity": {"r²SCAN+rVV10": [0.14, 0.31, 0.31], "PBEsol": [0.25, 0.39, 0.39], "LDA": [0.29, 0.61, 0.51]}, "the_cell's_lowest_and_highest_optical_vibration_per_cm": {"PBEsol": [36, 799]}, "gap_eV": {"r²SCAN+rVV10": 2.5, "PBEsol": 2.17, "LDA": 2.04, "HSE06": 3.62, "dielectric-dependent hybrid": 3.62}, "dielectric-dependent_hybrid's_share_of_exact_exchange": 0.168, "space_group": {"r²SCAN+rVV10": "Cc, with a polar distortion", "PBEsol": "Cc, with a polar distortion", "LDA": "P1, with a polar distortion"}, "a_b_c_A": {"r²SCAN+rVV10": [3.935, 3.938, 3.938], "PBEsol": [3.928, 3.932, 3.933], "LDA": [3.888, 3.889, 3.89]}, "angles_deg": {"r²SCAN+rVV10": [91.1, 91.1, 91.1], "PBEsol": [91.1, 91.2, 91.2], "LDA": [91.2, 91.2, 91.3]}, "volume_per_formula_unit_A3": {"r²SCAN+rVV10": 60.99, "PBEsol": 60.72, "LDA": 58.77}, "mean_polar_shift_of_Ti_along_a_b_c_A": {"r²SCAN+rVV10": [-0.092, 0.073, 0.075], "PBEsol": [-0.1, 0.08, 0.081], "LDA": [-0.064, 0.046, 0.056]}, "polarisation_of_the_ions'_shifts_by_formal_charges_uC_per_cm2": {"r²SCAN+rVV10": 20.3, "PBEsol": 22.6, "LDA": 14.4}, "mean_angle_at_the_anions_that_join_octahedra_deg": {"r²SCAN+rVV10": 171.9, "PBEsol": 170.0, "LDA": 169.7}, "as_a_film": {"normal_along_a_b_c": [0.58, 0.58, 0.58], "mean_stress_in_the_plane_GPa": {"r²SCAN+rVV10": 6.3, "PBEsol": 5.9, "LDA": 6.6}, "energy_over_the_stress-free_cell_meV_per_formula_unit": {"r²SCAN+rVV10": 48.2, "PBEsol": 44.4, "LDA": 47.8}}, "what_explains_them_in_r²SCAN+rVV10": {"by_element": {"Sr": {"mean_bond_A": 2.762, "shortest_bond_A": 2.627, "coordination": 11.4, "largest_shift_A": 0.11, "mean_PBEsol_born_charge_along_a_b_c_e": [2.55, 2.55, 2.55]}, "Ti": {"mean_bond_A": 1.952, "shortest_bond_A": 1.879, "coordination": 5.6, "largest_shift_A": 0.14, "mean_PBEsol_born_charge_along_a_b_c_e": [6.55, 6.69, 6.69]}, "O": {"largest_shift_A": 0.14, "mean_PBEsol_born_charge_along_a_b_c_e": [-3.03, -3.08, -3.08]}}, "framework's_bonds": {"ideal": 24, "lost": 0, "new": 0}, "valence_edge": {"over_the_mean_potential_at_the_oxygen_cores_eV": 122.19, "elements'_shares": {"O": 0.98}}, "conduction_edge": {"over_the_mean_potential_at_the_oxygen_cores_eV": 124.69, "elements'_shares": {"Ti": 0.89, "O": 0.07}}}, "changes": {"from": "perovskite SrTiO₃, as a (111) film at 0% biaxial strain", "1000 over the static permittivity normal to the film": {"r²SCAN+rVV10": 7.2, "PBEsol": 4.9, "LDA": 3.1, "methods_agree_on_the_sign": "yes"}, "1000 over the mean static permittivity": {"r²SCAN+rVV10": 5.8, "PBEsol": 4.2, "LDA": 1.9, "methods_agree_on_the_sign": "yes", "note": "In r²SCAN+rVV10 this change is only an estimate, since a direction in the cell that it's compared with is too flat to resolve. With a force constant of 0.02 eV/Å² there, 1000 over that cell's permittivity is 1.5, but it could be from 0 to 2.5."}, "the permittivity between fields of ±1 MV/cm normal to the film": {"r²SCAN+rVV10": -115.0, "PBEsol": -42.0, "LDA": 66.0, "methods_agree_on_the_sign": "no"}, "the gap, in eV": {"r²SCAN+rVV10": 0.11, "PBEsol": 0.06, "LDA": 0.07, "HSE06": 0.11, "dielectric-dependent hybrid": 0.19, "methods_agree_on_the_sign": "yes"}}, "r²SCAN+rVV10_structure": {"cell_A": [[3.895, 3.899, -0.075], [3.975, -3.975, 0.0], [0.08, 0.076, -7.875]], "fractional_positions": {"Sr": "0.9990 0.9908 0.4964; 0.9985 0.9914 0.9958; 0.4985 0.4914 0.4958; 0.4990 0.4908 0.9964", "Ti": "0.9992 0.4861 0.7445; 0.9980 0.4872 0.2433; 0.4980 0.9872 0.7433; 0.4992 0.9861 0.2445", "O": "0.9948 0.4891 0.5039; 0.0079 0.5243 0.0038; 0.2623 0.2696 0.7583; 0.5079 0.0243 0.5038; 0.2383 0.2459 0.2472; 0.4948 0.9891 0.0039; 0.2390 0.7699 0.7412; 0.2632 0.7457 0.2657; 0.7632 0.2457 0.7657; 0.7383 0.7459 0.7472; 0.7390 0.2699 0.2412; 0.7623 0.7696 0.2583"}}, "notes_on_the_results": {"doubts": ["In the LDA a vibration that carries a dipole is so soft that the static permittivity normal to the film is uncertain by more than 20%.", "The functionals differ more than twofold on the static permittivity normal to the film.", "The functionals end in different space groups, which adds to their differences.", "In r²SCAN+rVV10, PBEsol and the LDA a field of 1 MV/cm seems to switch the cell to another polarisation or form, so the permittivity between the fields includes that jump, and may not be reversible.", "In r²SCAN+rVV10, PBEsol and the LDA the cell is polar, so its permittivity may be a frozen ferroelectric's, and far from that at room temperature."]}, "run_times": ["a search with the learned potential PET-MAD, 2 runs (20 atoms): 116 to 157 s each on 16 vCPUs (AMD EPYC).", "PBEsol relaxation in VASP, 7 runs (20 atoms): 125 to 614 s each on 16 vCPUs (AMD EPYC, Intel Xeon).", "PBEsol forces on displaced atoms in VASP, 6 runs (20 atoms): 683 to 1,289 s each on 16 vCPUs (AMD EPYC, Intel Xeon).", "r²SCAN+rVV10 relaxation in VASP, 4 runs (20 atoms): 293 to 1,357 s each on 16 vCPUs (AMD EPYC, Intel Xeon).", "PBEsol permittivity and Born charges by perturbation theory in VASP, 3 runs (20 atoms): 868 to 1,308 s each on 16 vCPUs (AMD EPYC, Intel Xeon).", "r²SCAN+rVV10 forces on displaced atoms in VASP, 6 runs (20 atoms): 552 to 994 s each on 16 vCPUs (AMD EPYC).", "r²SCAN+rVV10 relaxation under constant forces in VASP, 3 runs (20 atoms): 1,232 to 1,331 s each on 16 vCPUs (AMD EPYC, Intel Xeon).", "PBEsol relaxation under constant forces in VASP, 3 runs (20 atoms): 247 to 1,204 s each on 16 vCPUs (AMD EPYC, Intel Xeon).", "LDA relaxation in VASP, 3 runs (20 atoms): 382 to 918 s each on 16 vCPUs (AMD EPYC, Intel Xeon).", "LDA forces on displaced atoms in VASP, 4 runs (20 atoms): 135 to 603 s each on 16 vCPUs (AMD EPYC, Intel Xeon).", "LDA permittivity and Born charges by perturbation theory in VASP (20 atoms): 581 s on 16 vCPUs (AMD EPYC).", "LDA relaxation under constant forces in VASP, 2 runs (20 atoms): 460 to 536 s each on 16 vCPUs (AMD EPYC, Intel Xeon).", "r²SCAN+rVV10 levels on a fine mesh in VASP (20 atoms): 359 s on 16 vCPUs (Intel Xeon).", "PBEsol levels on a fine mesh in VASP, 3 runs (20 atoms): 136 to 179 s each on 16 vCPUs (AMD EPYC).", "LDA levels on a fine mesh in VASP (20 atoms): 193 s on 16 vCPUs (AMD EPYC).", "HSE06 single point in VASP, 2 runs (20 atoms): 371 to 374 s each on 32 vCPUs (AMD EPYC, Intel Xeon).", "dielectric-dependent hybrid single point in VASP (20 atoms): 320 s on 32 vCPUs (AMD EPYC)."]}